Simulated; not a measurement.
{"property": "formation energy and charge levels of a defect in a 2D semiconductor or insulator", "host": "monolayer PtSe₂ (1T)", "formula": "PtSe2", "defect": "the atoms of CH₂ on a site of Se", "symbol": "CH₂_Se", "series": ["Groups on a site of Se, in monolayer PtSe₂, with what is put in changing", "Monolayers with CH₂ on the site of an anion, with the host changing"], "method": "Plane-wave PAW DFT in our DFT code, on a free-standing monolayer that repeats only in its plane, with no symmetry and no vibrations. r²SCAN+rVV10 made 85 rough relaxations in a cell of 36 sites at one k-point, from different sites, remade bonds, random moves and net spins, and from the lowest neutral shapes among 120 relaxations in a learned potential. The search had no starts from the learned potential PET-MAD. In 3,051 other cases its starts gave a neutral form over 0.1 eV (4% of a typical gap) below the other first starts' in 1.0%, and such a form of another defect in 2.4%. That test covered only neutral states. r²SCAN+rVV10 relaxed the lowest few at each charge in the main cell of 75 sites at Γ, and HSE06, which has no dispersion here, relaxed the lowest few of those, and each charge's shape at the next. r²SCAN+rVV10 also tried HSE06's lowest. rev-vdW-DF2 relaxed only r²SCAN+rVV10's lowest, or failing that HSE06's. Each of these three functionals has its own lattice, which is held. Forces were brought under 0.025 eV/Å. The charges from −2 to +2 were tried. The screened hybrid is a single point on HSE06's structure. It is r²SCAN with a share of exact exchange that follows the sheet's calculated screening, from 6% at short range to 100% at long range. Spin–orbit coupling is only in the values that name it, which are single points with any moment along the normal. Each listed charge's lowest state in the main cell was tested by our DFT code's search for lower electronic states. A charged cell is corrected to a lone defect by our own form of the dielectric-slab correction (after Komsa and others, Phys. Rev. X 4, 031044), with r²SCAN+rVV10's static polarisabilities and the far atoms' potentials.", "lab_check_and_known_error": "This kind missed its lab check for levels, sites and ionisation energies, and passed it for the type of doping. The levels were measured by tunnelling in Mo and W dichalcogenides on substrates, while these sheets are free, and are themselves uncertain by 0.1 to 0.35 eV. With spin–orbit shifts added, HSE06's one-electron levels missed 21 measured depths by 0.30 eV on average (14% of the gap, against a mark of 10%), mostly by being shallower, and ordered 87% of clearly different pairs rightly. Its charge transition levels missed 12 by 0.29 eV (15%), the screened hybrid's by 0.27 (14%), and both ordered only 55% rightly. HSE06 had the measured type of doping in 24 of 26 cases, and the site, shape or spin in 10 of 14, some of them measured on thicker crystals, and two hosts' ionisation energies missed by 3% on average. Before doubtful measurements were set aside those were 25 of 29, 10 of 15 and, for three hosts, 6%. No formation energy was checked against a measurement. In r²SCAN+rVV10, and mostly in Mo and W dichalcogenides, a cell about twice as large moved formation energies and levels by 0.02 eV on average (under 1% of the mean energy or gap), though a shallow carrier's can move by 0.2. In that functional VASP repeated 49 formation energies to 0.02 eV on average (0.7% of their mean size), and 99 levels to under 0.01 eV (0.3% of the gap). In 59 cases from across this kind, a search with three times the starts found an HSE06 state that was over 0.1 eV lower (4% of a typical gap) at 10 of 195 charges, by up to 0.85 eV, though at none in a Mo or W dichalcogenide.", "definitions": "A defect counts as named while its guests stay near their sites and no other atom leaves its own by most of a bond. Other defects of the same atoms, such as swaps, weren't searched in full. Charge transition levels are thermodynamic, between the lowest shapes and spins found at each charge, and include the weakly screened energy of charging a sheet in vacuum. Of the band gaps, only the screened hybrid's and G₀W₀'s have that energy too, so a level just beyond another method's edge (a negative depth) can be inside a free sheet's gap. The screened hybrid's depths can be a few tenths of an eV too large, as its gap is mostly wider than G₀W₀'s and lacks spin–orbit coupling. A substrate or a dielectric would narrow the gap, and make donors and acceptors shallower. A carrier spreads over the cell if its mean weight on the outer half of the atoms is over 60% of that on all. A charge that is only such a carrier isn't counted, and a method that doesn't hold a charge has no value for its levels. A defect that is positive at mid-gap acts as a donor, and one that is negative as an acceptor, while a neutral one may still be a deep trap. There two charges are given where a level lies within 0.1 eV, and a neutral defect's spread carrier counts as given up. The screening length is 2π times the in-plane polarisability. One-electron levels are Kohn–Sham eigenvalues above that method's valence band, aligned by the far atoms with no charge correction. They're among the ten bands on either side of the last filled one, less those that spread over the cell. Without spin or spin–orbit coupling each holds two electrons. HSE06's solid reservoirs have r²SCAN+rVV10's cells, which are scaled to its own minimum unless they hold layers, chains or molecules. In a limit that is rich in one of the host's elements, the monolayer sets the other's, and no further compound is considered. A method in which the monolayer is unstable against its elements has no such limits. Heights count from the bent sheet, and nearest atoms are in Å from the defect's middle, with z along the normal. Moments are Hirshfeld's. A small v is a vacancy.", "notes": ["HSE06 suits metals poorly, so its formation energies that rest on metallic Pt are less sure, though the levels don't rest on that. In HSE06, r²SCAN+rVV10 and rev-vdW-DF2 that metal has a cohesion of about 4.9, 6.1 and 5.9 eV an atom.", "At the charge +2, HSE06 didn't hold a further hole at the defect.", "In HSE06 the level to the charge -2 lies well inside the conduction band, and isn't listed."], "host_values": {"lattice_constants_Å": {"HSE06": [3.692], "r²SCAN+rVV10": [3.684], "rev-vdW-DF2": [3.719]}, "bonds_in_HSE06_Å": {"Pt–Se": [2.5]}, "band_gap_eV": {"HSE06": 1.98, "screened hybrid": 2.47, "r²SCAN+rVV10": 1.57, "rev-vdW-DF2": 1.3, "r²SCAN+rVV10 with spin–orbit coupling": 1.4, "G₀W₀ from r²SCAN, on HSE06's structure": 2.35}, "valence_band_from_the_vacuum_eV": {"HSE06": -6.13, "screened hybrid": -6.44, "r²SCAN+rVV10": -5.95, "rev-vdW-DF2": -5.86, "r²SCAN+rVV10 with spin–orbit coupling": -5.75}, "static_screening_length_in_r²SCAN+rVV10_Å": 45.9, "formation_energy_eV_per_formula_unit": {"HSE06": -1.55, "r²SCAN+rVV10": -1.06, "rev-vdW-DF2": -0.88}}, "formation_energy_when_neutral_eV": {"from graphite, H₂ gas and solid Se (P3_121)": {"HSE06": 2.38, "r²SCAN+rVV10": 2.29, "rev-vdW-DF2": 2.25}, "on the two limits": "They are lower bounds, since a guest's own compounds with the host's elements may form first, which can raise them by several eV.", "Pt-rich, with C from graphite and H from H₂ gas": {"HSE06": 1.61, "r²SCAN+rVV10": 1.75, "rev-vdW-DF2": 1.81}, "Se-rich, with C from graphite and H from H₂ gas": {"HSE06": 2.38, "r²SCAN+rVV10": 2.29, "rev-vdW-DF2": 2.25}}, "charge_with_the_Fermi_level_at_mid_gap": {"HSE06": "0", "screened hybrid": "0", "r²SCAN+rVV10": "0", "rev-vdW-DF2": "0"}, "charges_stable_within_the_gap": {"HSE06": [0, -1], "screened hybrid": [1, 0, -1]}, "charge_transition_levels": [{"transition": "(+1/0)", "from_the_vacuum_eV": {"HSE06": -6.31, "screened hybrid": -6.27, "r²SCAN+rVV10": -6.17, "rev-vdW-DF2": -6.1}, "above_the_valence_band_eV": {"HSE06": -0.17, "screened hybrid": 0.18, "r²SCAN+rVV10": -0.22, "rev-vdW-DF2": -0.24}, "below_the_conduction_band_eV": {"HSE06": 2.15, "screened hybrid": 2.3, "r²SCAN+rVV10": 1.79, "rev-vdW-DF2": 1.55}}, {"transition": "(0/-1)", "from_the_vacuum_eV": {"HSE06": -4.83, "screened hybrid": -4.84, "r²SCAN+rVV10": -4.78, "rev-vdW-DF2": -4.78, "r²SCAN+rVV10 with spin–orbit coupling": -4.75}, "above_the_valence_band_eV": {"HSE06": 1.3, "screened hybrid": 1.6, "r²SCAN+rVV10": 1.17, "rev-vdW-DF2": 1.08, "r²SCAN+rVV10 with spin–orbit coupling": 1.0}, "below_the_conduction_band_eV": {"HSE06": 0.68, "screened hybrid": 0.87, "r²SCAN+rVV10": 0.41, "rev-vdW-DF2": 0.22, "r²SCAN+rVV10 with spin–orbit coupling": 0.4}}], "agreement_of_the_methods": "HSE06, r²SCAN+rVV10 and rev-vdW-DF2 agree on the sign of the formation energy from the elements, and span 0.13 eV, or 5% of the largest. HSE06, screened hybrid, r²SCAN+rVV10 and rev-vdW-DF2 agree on its charge at mid-gap. From the vacuum, the 4 functionals' (+1/0) levels span 0.21 eV, or 11% of HSE06's gap. From the vacuum, the 4 functionals' (0/-1) levels span 0.06 eV, or 3% of HSE06's gap.", "states": [{"charge": 1, "method": "HSE06", "net_spin_μB": 1, "structure": "One C lies 0.20 Å inwards and 0.48 Å sideways from a site of Se, with 2 H at 1.09 and 1.11 Å and 2 Pt at 2.13 Å. From it, that site's other neighbours are 1 Pt at 2.89 Å. One H lies 0.08 Å outwards and 0.60 Å sideways from a site of Se, with 1 C at 1.11 Å. One H lies 0.78 Å outwards and 0.98 Å sideways from a site of Se, with 1 C at 1.09 Å.", "largest_moments_μB": ["Se 0.13", "Se 0.13", "C 0.11", "Se 0.06"], "Bader_charges_e": ["C -0.22", "H -0.04", "H +0.05"], "one_electron_levels_in_the_gap_eV": {"HSE06": ["1.38: up, empty, 53% on Se, 37% on Pt, 7% on H", "0.28: down, empty, 74% on Se, 15% on Pt, 9% on C", "1.39: down, empty, 53% on Se, 37% on Pt, 7% on H"]}, "charge_correction_eV": 0.71, "nearest_atoms": ["C -0.17 -0.10 1.07", "H 0.77 0.44 1.36", "H -0.60 -0.35 2.04", "Pt 2.16 1.25 -0.01", "Pt 0.17 -1.88 -0.04", "Pt -1.55 1.08 -0.04", "Se -1.63 -3.02 1.23", "Se -3.43 0.10 1.23", "Se -1.67 -0.96 -1.44", "Se 2.12 3.34 1.32", "Se 3.95 0.16 1.32", "Se 0.28 2.23 -1.30", "Se 2.07 -0.87 -1.30", "Se -1.55 3.22 1.30", "Se 2.02 -2.95 1.30"]}, {"charge": 0, "method": "HSE06", "net_spin_μB": 0, "structure": "One C lies 0.30 Å inwards and 0.47 Å sideways from a site of Se, with 2 H at 1.10 and 1.13 Å and 2 Pt at 2.11 Å. From it, that site's other neighbours are 1 Pt at 2.83 Å. One H lies 0.06 Å inwards and 0.63 Å sideways from a site of Se, with 1 C at 1.13 Å and 1 Pt at 1.98 Å. One H lies 0.71 Å outwards and 0.89 Å sideways from a site of Se, with 1 C at 1.10 Å.", "Bader_charges_e": ["C -0.23", "H -0.07", "H +0.03"], "one_electron_levels_in_the_gap_eV": {"HSE06": ["1.49: empty, 52% on Se, 36% on Pt, 8% on H"], "r²SCAN+rVV10 with spin–orbit coupling": ["0.88 (×2): empty"]}, "nearest_atoms": ["C -0.20 -0.11 0.96", "H 0.76 0.44 1.22", "H -0.56 -0.33 1.97", "Pt 2.10 1.21 -0.02", "Pt 0.14 -1.93 -0.06", "Pt -1.60 1.09 -0.06", "Se -1.69 -0.98 -1.42", "Se -1.66 -3.05 1.22", "Se -3.47 0.09 1.22", "Se 2.04 -0.90 -1.32", "Se 0.24 2.22 -1.32", "Se 3.90 0.13 1.31", "Se 2.06 3.32 1.31", "Se -1.60 3.22 1.28", "Se 1.99 -3.00 1.28"]}, {"charge": -1, "method": "HSE06", "net_spin_μB": 1, "structure": "One C lies 0.18 Å inwards and 0.63 Å sideways from a site of Se, with 2 H at 1.09 Å and 2 Pt at 2.11 Å. From it, that site's other neighbours are 1 Pt at 3.11 Å. One H lies 0.12 Å outwards and 0.43 Å sideways from a site of Se, with 1 C at 1.09 Å. One H lies 0.73 Å outwards and 1.23 Å sideways from a site of Se, with 1 C at 1.09 Å.", "largest_moments_μB": ["Pt 0.39", "Se 0.37"], "Bader_charges_e": ["C -0.22", "H +0.00", "H -0.00"], "one_electron_levels_in_the_gap_eV": {"HSE06": ["0.13: up, filled, 79% on Se, 13% on Pt, 6% on C", "0.52: up, filled, 62% on Se, 32% on Pt", "0.14: down, filled, 79% on Se, 14% on Pt, 6% on C", "1.85: down, empty, 54% on Se, 40% on Pt, 5% on H"], "r²SCAN+rVV10 with spin–orbit coupling": ["0.10 (×2): filled", "0.54: filled", "1.25: empty"]}, "charge_correction_eV": 0.74, "nearest_atoms": ["C -0.13 -0.07 1.11", "H 0.78 0.45 1.41", "H -0.65 -0.38 2.02", "Pt 0.31 -1.82 0.01", "Pt -1.43 1.18 0.01", "Pt 2.36 1.36 -0.08", "Se -1.49 -2.97 1.27", "Se -3.32 0.19 1.27", "Se -1.51 -0.87 -1.36", "Se 0.42 2.29 -1.26", "Se 2.19 -0.78 -1.25", "Se 4.14 0.29 1.26", "Se 2.32 3.44 1.26", "Se -1.39 3.33 1.31", "Se 2.19 -2.87 1.31", "Pt -3.33 -1.92 -0.04"]}], "lowest_neutral_shapes_of_the_search": [{"method": "r²SCAN+rVV10, roughly, in the small cell", "above_the_lowest_eV": 0.0, "net_spin_μB": 0, "structure": "One C lies 0.31 Å inwards and 0.45 Å sideways from a site of Se, with 2 H at 1.10 and 1.13 Å and 2 Pt at 2.12 Å. From it, that site's other neighbours are 1 Pt at 2.82 Å. One H lies 0.08 Å inwards and 0.66 Å sideways from a site of Se, with 1 C at 1.13 Å and 1 Pt at 1.97 Å. One H lies 0.70 Å outwards and 0.88 Å sideways from a site of Se, with 1 C at 1.10 Å."}, {"method": "r²SCAN+rVV10, roughly, in the small cell", "above_the_lowest_eV": 0.71, "net_spin_μB": 2, "structure": "One C lies 0.12 Å inwards and 0.61 Å sideways from a site of Se, with 2 H at 1.10 Å and 2 Pt at 2.12 and 2.14 Å. From it, that site's other neighbours are 1 Pt at 3.11 Å. One H lies 0.20 Å outwards and 0.44 Å sideways from a site of Se, with 1 C at 1.10 Å. One H lies 0.77 Å outwards and 1.25 Å sideways from a site of Se, with 1 C at 1.09 Å."}, {"method": "r²SCAN+rVV10, roughly, in the small cell", "above_the_lowest_eV": 1.16, "net_spin_μB": 0, "structure": "One C lies 0.57 Å inwards and 0.06 Å sideways from a site of Se, with 1 H at 1.10 Å and 3 Pt at 2.13 and 2.15 (×2) Å. One H lies 0.53 Å outwards from a site of Se, with 1 C at 1.10 Å. One H lies 1.37 Å beyond the sheet's outer plane of atoms, in line with a site of Se along the normal, with 1 Se at 1.49 Å."}, {"method": "r²SCAN+rVV10, roughly, in the small cell", "above_the_lowest_eV": 1.42, "net_spin_μB": 0, "structure": "One C lies 0.59 Å inwards and 0.06 Å sideways from a site of Se, with 1 H at 1.10 Å and 3 Pt at 2.15 Å. One H lies 0.51 Å outwards and 0.08 Å sideways from a site of Se, with 1 C at 1.10 Å. One H lies 0.22 Å beyond the sheet's outer plane of atoms, with 1 Se at 1.56 Å and 1 Pt at 1.86 Å. Of the host's atoms, these have drawn apart: Pt–Se from 2.51 to 3.00 Å."}], "run_times": ["r²SCAN+rVV10 single point in our DFT code (36 atoms): 16 s on 4 vCPUs (AMD EPYC).", "r²SCAN+rVV10 rough relaxations of the search, up to eight in turn, in our DFT code, 16 runs (38 atoms): 41 to 1,069 s each on 4 vCPUs (AMD EPYC 9755).", "relaxations with a learned potential, and not DFT (38 atoms): 13 s on one shared H100.", "r²SCAN+rVV10 single point in our DFT code, 6 runs (75 to 77 atoms): 33 to 179 s each on 16 vCPUs (AMD EPYC, AMD EPYC 9755).", "r²SCAN+rVV10 relaxation in our DFT code, 12 runs (77 atoms): 123 to 487 s each on 16 vCPUs (AMD EPYC 9755, Intel Xeon 6975P-C).", "HSE06 single point in our DFT code (75 atoms): 195 s on 16 vCPUs (AMD EPYC).", "HSE06 relaxation in our DFT code, 11 runs (77 atoms): 14 to 24 s each on one H100.", "HSE06 search for a lower electronic state in our DFT code, 4 runs (77 atoms): 34 to 52 s each on one H100.", "r²SCAN+rVV10 search for a lower electronic state in our DFT code, 4 runs (77 atoms): 354 to 502 s each on 16 vCPUs (AMD EPYC 9755).", "screened hybrid single point in our DFT code (75 atoms): 23 s on one H200.", "screened hybrid single point with a search for a lower electronic state in our DFT code, 4 runs (77 atoms): 47 to 92 s each on one H100.", "rev-vdW-DF2 single point in our DFT code (75 atoms): 33 s on 16 vCPUs (AMD EPYC).", "rev-vdW-DF2 relaxation with a search for a lower electronic state in our DFT code, 4 runs (77 atoms): 154 to 434 s each on 16 vCPUs (AMD EPYC 9755).", "r²SCAN+rVV10 spin–orbit single point in our DFT code (75 atoms): 12 s on one H100.", "r²SCAN+rVV10 spin–orbit single point with a search for a lower electronic state in our DFT code, 4 runs (77 atoms): 19 to 31 s each on one H100."]}